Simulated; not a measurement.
{"formula": "BaMnCl5", "space_group": "Cc", "property": "refractive index and optical absorption", "method": {"name": "r²SCAN+U+rVV10 by independent particles, moved to HSE06's gap, without excitons, local fields, phonons or spin–orbit coupling", "program": "dft", "known_error": "We have no test on magnets, and in our tests on 54 other crystals with direct gaps over 1.2 eV, it missed the refractive index measured below the gap by 3% on average."}, "notes": ["In a magnet one shift for all transitions is crude, and those within an ion's own shell, which colour many such crystals, are missing.", "The onsets share the error of HSE06's gap. In our tests on 44 magnetic insulators of 3d metals, HSE06 missed the measured gap, mostly an edge of absorption, by 0.7 eV on average, and was usually too wide.", "The remaining notes are on the crystal's structure and ground state.", "In our tests on five chlorides and bromides, the gap in r²SCAN with a U was up to 1.5 eV too narrow.", "r²SCAN+U+rVV10 can choose the wrong magnetic order, or give one to a crystal that really has none."], "structure": {"cell": {"a": 10.875, "b": 6.453, "c": 11.077, "beta": 116.77}, "sites": [["Ba", "4a", 0, 0.0254, 0], ["Mn", "4a", -0.0003, 0.4972, 0.26], ["Cl", "4a", 0.1262, 0.1993, 0.2988], ["Cl", "4a", 0.1947, 0.3108, 0.8612], ["Cl", "4a", 0.307, 0.1901, 0.6344], ["Cl", "4a", 0.3757, 0.2993, 0.1996], ["Cl", "4a", 0.4961, 0.0305, 0.9902]], "relaxed_in": "r²SCAN+U+rVV10 (U = 1.7 eV on Mn)", "starting_structure": "a calculated one from the Alexandria database"}, "values": {"refractive_index_at_long_wavelengths": 1.98, "electronic_permittivity": 3.93, "refractive_index_at_589_nm": 2.12, "refractive_index_at_589_nm_by_polarisation": {"at 8° from c": 1.87, "nearly perpendicular to the bc plane": 2.23, "along b": 2.24}, "birefringence_at_long_wavelengths": 0.236, "birefringence_at_589_nm": 0.364, "abbe_number": null, "onset_of_direct_absorption_at_1_per_μm_eV": 2.48, "onset_above_band_gap_eV": 0.07, "onset_of_direct_absorption_at_10_per_μm_eV": 2.91, "direct_absorption_at_589_nm_per_μm": 0, "efficiency_of_an_ideal_solar_cell_0.5_μm_thick_by_direct_absorption_percent": 12.5}, "ground_state": {"method": "r²SCAN+U+rVV10", "program": "dft", "energy_above_hull_meV_per_atom": 12, "magnetic_order": "antiferromagnetic"}, "notes_on_the_results": {"notes": ["Every transition is moved up by 1.04 eV, which makes the least direct gap 2.45 eV, as in HSE06. The band gap in HSE06 is 2.41 eV, and without phonons nothing is absorbed between the two.", "The transition across r²SCAN+U+rVV10's least direct gap is weak: its Kane energy 2|p|²/m is 0.05 eV, as a mean over polarisations. That is summed over the 2 transitions within about 0.03 eV of the lowest. The first transition at that point whose mean Kane energy is 1 eV or more lies 2.42 eV higher.", "Some polarisation reaches 1 per μm at 2.46 eV, and at 2.93 eV all of them do, a spread of 0.47 eV. The first polarisation lies along b and the last at 9° from c, 90° apart.", "Up to 9 eV, the mean ε₂, smoothed by 0.1 eV, has peaks of 2.5 at 3.3 eV and 3.8 at 5.3 eV.", "The mean index rises by 0.2431 from 656 to 486 nm, for an Abbe number of 4.6, which doesn't count, since the crystal absorbs at or near those wavelengths.", "Sunlight (AM1.5G) offers 7.4 mA/cm² above the band gap of 2.41 eV, of which a film 500 nm thick on a mirror, with no reflection at its front, absorbs 6.4. With only the radiative loss of a perfect absorber with that gap, a film's efficiency would be 12.5%."]}, "run_times": {"this_property": ["HSE06 single point with band energies (28 atoms, 12 k-points, bands at 5 k-points, spin-polarised): 54 s on 32 vCPUs (AMD EPYC).", "r²SCAN+U+rVV10 single point with independent-particle optics (28 atoms, 60 k-points, 286 bands, k·p interpolation between the k-points, spin-polarised): 3.4 min on 16 vCPUs (AMD EPYC).", "r²SCAN+U+rVV10 single point with independent-particle optics (28 atoms, 60 k-points, 1 k-point for the optics, 82 empty bands, spin-polarised): 2.4 min on 16 vCPUs (Intel Xeon).", "Together these used 2.0 vCPU-hours."]}}